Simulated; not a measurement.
{"formula": "Cs2CuF6", "space_group": "I4/mmm", "property": "surface energy and band edges", "of": {"face": "(1 0 0)", "termination": "2 F, with Cs2CuF2 at 1.32 Å beneath it as cut"}, "method": {"name": "r²SCAN on a slab, with HSE06 for the band edges that are marked so", "program": "dft", "known_error": "Magnets with a gap are untested, and on ten faces of other crystals ionisation energies were on average 0.8 eV too low in r²SCAN and 0.4 eV off in HSE06, and up to 1.7 and 1.1 too low."}, "notes": ["The slab was started in the crystal's magnetic order, and no other was tried at the face.", "The band edges are the crystal's own, and leave out the face's states in the gap.", "The moments are sizes, for each element's outermost atoms, however deep those lie. Each is within a sphere whose radius is about 0.4 of its atom's shortest bond, so a change in that bond at the face changes the value by that alone.", "The cut breaks 21.7 Cs–F (3.16 to 3.24 Å) bonds per nm², for the two new faces together.", "The slab's atoms weren't shaken in DFT, so any distortion that orders the orbitals at the face may have been missed. In our tests with a U on six faces whose ions have a choice of orbitals, shaking lowered two surface energies, by 12 and 23%.", "The slab is bare and stoichiometric. A learned potential (PET-OMat) chose its cut and starting positions, from which r²SCAN relaxed it, with its middle held. A reconstruction may have been missed.", "The remaining notes are on the crystal's structure and ground state.", "r²SCAN can choose the wrong magnetic order, or give one to a crystal that really has none."], "caution": "Some of these results are doubtful; see the notes after them.", "values": {"surface_energy_J_per_m2": 0.2, "ionisation_energy_eV": 7.86, "electron_affinity_eV": 7.54, "ionisation_energy_hse06_eV": 9.65, "electron_affinity_hse06_eV": 7.67, "gap_at_face_eV": 0.2, "filled_surface_states_above_valence_top_eV": 0.11, "tensile_surface_stress_averaged_over_directions_N_per_m": 0.1, "outer_atoms_move_out_from_slab_middle_A": {"F": -0.15}, "moment_within_spheres_of_topmost_atoms_μB": {"Cu": 0.48}, "their_moment_within_spheres_in_the_crystal_μB": {"Cu": 0.52}}, "structure": {"cell": {"a": 6.425, "c": 8.615}, "sites": [["Cs", "4d", 0, 0.5, 0.25], ["Cu", "2a", 0, 0, 0], ["F", "4e", 0, 0, 0.2038], ["F", "8h", 0.2047, 0.2047, 0]], "relaxed_in": "r²SCAN", "starting_structure": "a measured one from the Crystallography Open Database", "slab": {"atoms": 54, "thickness_A": 19.3, "surface_cell": {"a": 6.42, "b": 8.62, "gamma": 90.0}}}, "ground_state": {"method": "r²SCAN", "program": "dft", "energy_above_hull_meV_per_atom": 0, "magnetic_order": "ferromagnetic", "kind_of_order_is_decided_in_this_method": false}, "notes_on_the_results": {"notes": ["HSE06 changes the step in potential across the face by 0.4 eV, far more than usual, so its band edges are less sure.", "The remaining notes are on the crystal's structure and ground state.", "The crystal's relaxation began in space group Fm-3m with 9 atoms in the primitive cell, and didn't keep that symmetry.", "Learned potentials relaxed some other structures of this formula and put them higher, and DFT didn't calculate them, so one may still be lower.", "The magnetic order is undecided, since the lowest states are too close to rank with confidence.", "Without a U, the gap in r²SCAN of a compound with moments on an open d shell can be several times too narrow."]}, "run_times": {"this_property": ["The learned potential PET-OMat, first guess at the structure, which DFT may not use (9 atoms): 10 s on 4 vCPUs (AMD EPYC).", "The learned potential PET-OMat, screening and relaxations of candidate slabs, 3 runs (at most 96 atoms): from 51 s (1 face) to 3.6 min (13 faces) on 16 vCPUs (AMD EPYC), summing to 5.4 min.", "r²SCAN relaxation in a fixed cell, 7 runs (spin-polarised, cell with vacuum): from 29 s (36 atoms, 16 k-points, 2 steps) to 1.7 min (54 atoms, 30 k-points, 6 steps) on 16 vCPUs (AMD EPYC), summing to 7.5 min.", "r²SCAN single point, 10 runs (spin-polarised): from 14 s (27 atoms, 9 k-points, cell with vacuum) to 2.0 min (54 atoms, 63 k-points, cell with vacuum) on 16 vCPUs (AMD EPYC), summing to 8.0 min.", "r²SCAN single point, 2 runs (9 atoms, spin-polarised): 17 s (175 k-points) and 22 s (220 k-points) on 4 vCPUs (AMD EPYC).", "r²SCAN single point with band energies, 3 runs (spin-polarised, cell with vacuum): from 57 s (36 atoms, 25 k-points, bands at 13 k-points) to 2.8 min (54 atoms, 63 k-points, bands at 16 k-points) on 16 vCPUs (AMD EPYC), summing to 5.6 min.", "r²SCAN single point with band energies, 2 runs (9 atoms, bands at 1 k-point, spin-polarised): 7 s (75 k-points) and 9 s (5×5×5 k-mesh) on 4 vCPUs (AMD EPYC).", "HSE06 single point with band energies (9 atoms, 75 k-points, bands at 1 k-point, spin-polarised): 40 s on 16 vCPUs (AMD EPYC).", "HSE06 single point, 3 runs (spin-polarised, cell with vacuum): from 87 s (27 atoms, 9 k-points) to 4.7 min (36 atoms, 12 k-points) on 16 vCPUs (AMD EPYC), summing to 9.2 min.", "Together these used 9.8 vCPU-hours.", "These runs were for 3 cuts of its faces together."]}}